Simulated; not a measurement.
{"formula": "BaAg2GeSeS3", "space_group": "Cm", "property": "Seebeck coefficient against doping and temperature", "of": {"carriers": "holes"}, "method": {"name": "Boltzmann equation at a constant relaxation time, on r²SCAN's bands with spin–orbit coupling and without rVV10", "program": "The DFT code and BoltzTraP2 26.3.1", "known_error": "In our tests on 18 doped crystals with gaps under 1 eV in r²SCAN, it missed 76 measured coefficients by 24 μV/K in the median, and nine in ten by under 100."}, "notes": ["BoltzTraP2 interpolated the bands from 214 k-points that symmetry leaves distinct, and misses further points near the edges by about 1 meV.", "Each mass is that of one parabolic band with as many holes and the same conductivity or Seebeck coefficient. Those are of the holes alone, and count the undoped crystal's own among them.", "The values without an axis are for grains of all orientations side by side. In so low a symmetry the axes are the conductivity's principal ones, which are found anew at each doping and temperature.", "While one sign of carrier conducts, the coefficient depends on how the relaxation time changes with energy, and not on its length. The second set of values has scattering in proportion to the density of states, which in doped crystals missed measurements by more, nearly always falling short, and sometimes had the wrong sign.", "Doping only moves the Fermi level in the static crystal's bands, which is crude at 10²¹ per cm³. Phonon drag and polarons are left out, and whether the crystal can be so doped or so heated isn't calculated.", "The remaining notes are on the crystal's structure and ground state.", "r²SCAN+rVV10 puts Cu's and Ag's filled d levels too high, so such a compound's gap is typically 0.6 to 1.1 eV too narrow, and can close."], "caution": "Some of these results are doubtful; see the notes after them.", "values": {"net_doping_per_cm3": [1e+18, 1e+19, 1e+20, 1e+21], "seebeck_coefficient_microvolt_per_K": {"300 K": [414, 223, 75, 34], "600 K": [507, 311, 137, 64], "900 K": [517, 371, 190, 89]}, "seebeck_coefficient_with_scattering_by_density_of_states_microvolt_per_K": {"300 K": [363, 176, 43, -27], "600 K": [451, 257, 86, -26], "900 K": [343, 304, 122, -13]}, "seebeck_coefficient_by_axis_microvolt_per_K": {"best conducting": {"300 K": [415, 224, 76, 34], "600 K": [508, 313, 138, 59], "900 K": [520, 372, 190, 81]}, "second": {"300 K": [414, 223, 74, 33], "600 K": [506, 310, 135, 65], "900 K": [516, 370, 188, 94]}, "third": {"300 K": [414, 222, 75, 36], "600 K": [507, 311, 137, 70], "900 K": [512, 373, 193, 98]}}, "conductivity_over_relaxation_time_1e18_per_ohm_m_s": {"300 K": [0.052, 0.52, 4.8, 31], "600 K": [0.049, 0.49, 4.5, 30], "900 K": [0.047, 0.44, 4.2, 28]}, "conductivity_over_relaxation_time_by_axis_1e18_per_ohm_m_s": {"best conducting": {"300 K": [0.064, 0.64, 5.9, 40], "600 K": [0.06, 0.6, 5.7, 38], "900 K": [0.058, 0.55, 5.2, 35]}, "second": {"300 K": [0.061, 0.61, 5.6, 34], "600 K": [0.057, 0.57, 5.3, 33], "900 K": [0.055, 0.51, 4.8, 32]}, "third": {"300 K": [0.032, 0.31, 2.9, 18], "600 K": [0.029, 0.29, 2.7, 18], "900 K": [0.029, 0.27, 2.5, 18]}}, "undoped_seebeck_coefficient_microvolt_per_K": {"600 K": -320, "900 K": -228}, "undoped_seebeck_coefficient_with_scattering_by_density_of_states_microvolt_per_K": {"600 K": -637, "900 K": -445}, "undoped_seebeck_coefficient_by_axis_microvolt_per_K": {"best conducting": {"600 K": -301, "900 K": -214}, "second": {"600 K": -314, "900 K": -225}, "third": {"600 K": -368, "900 K": -260}}, "undoped_conductivity_over_relaxation_time_1e18_per_ohm_m_s": {"600 K": 0.00068, "900 K": 0.019}, "undoped_conductivity_over_relaxation_time_by_axis_1e18_per_ohm_m_s": {"best conducting": {"600 K": 0.00081, "900 K": 0.023}, "second": {"600 K": 0.00078, "900 K": 0.022}, "third": {"600 K": 0.00045, "900 K": 0.013}}, "undoped_carriers_of_each_sign_per_cm3": {"600 K": 4100000000000000.0, "900 K": 1.3e+17}, "fermi_level_below_the_valence_band_top_eV": {"300 K": [-0.06, 0.01, 0.13, 0.47], "600 K": [-0.18, -0.05, 0.11, 0.45], "900 K": [-0.32, -0.14, 0.08, 0.42]}, "conductivity_mass_in_electron_masses": {"300 K": [0.54, 0.54, 0.59, 0.92], "600 K": [0.58, 0.58, 0.62, 0.95], "900 K": [0.63, 0.63, 0.67, 1.0]}, "seebeck_mass_in_electron_masses": {"300 K": [0.54, 0.54, 0.56, 1.1], "600 K": [0.56, 0.56, 0.58, 1.1], "900 K": [0.6, 0.6, 0.63, 1.1]}, "highest_power_factor_over_relaxation_time_1e10_W_per_m_K2_s": {"300 K": 3.6, "600 K": 12, "900 K": 23}, "doping_at_that_power_factor_per_cm3": {"300 K": 1e+21, "600 K": 1e+21, "900 K": 1e+21}, "seebeck_coefficient_at_that_power_factor_microvolt_per_K": {"300 K": 34, "600 K": 64, "900 K": 89}, "with_a_coefficient_of_at_least_100_microvolt_per_K": {"highest_power_factor_over_relaxation_time_1e10_W_per_m_K2_s": {"300 K": 3.1, "600 K": 8.5, "900 K": 20}, "doping_at_that_power_factor_per_cm3": {"300 K": 3e+19, "600 K": 1e+20, "900 K": 6e+20}, "seebeck_coefficient_at_that_power_factor_microvolt_per_K": {"300 K": 136, "600 K": 134, "900 K": 100}}, "gap_of_these_bands_eV": 0.85}, "structure": {"cell": {"a": 8.077, "b": 9.672, "c": 6.331, "beta": 129.19}, "sites": [["Ag", "4b", 0, 0.2428, 0], ["Ba", "2a", 0.5018, 0, 0.487], ["Ge", "2a", 0.0178, 0, 0.51], ["Se", "2a", 0.6597, 0, 0.1103], ["S", "2a", 0.0416, 0, 0.8787], ["S", "4b", 0.1689, 0.1897, 0.5043]], "relaxed_in": "r²SCAN+rVV10", "starting_structure": "a calculated one from the Open Quantum Materials Database"}, "ground_state": {"method": "r²SCAN+rVV10", "program": "dft", "energy_above_hull_meV_per_atom": 5, "magnetic_order": "none"}, "notes_on_the_results": {"notes": ["The undoped crystal's own electrons and holes change the coefficient by 10 μV/K or more up to 10¹⁸ per cm³ at 900 K, and the second set's often at heavier doping and lower temperature too. Those values hang on the gap, and on giving electrons and holes the same relaxation time. r²SCAN usually makes a gap too narrow. HSE06 gives these bands a gap of 1.44 eV.", "The bands have a gap of 0.85 eV, against a gap of 0.86 eV without spin–orbit coupling.", "Within 0.3 eV of their top, the valence bands have maxima at the zone-boundary point k = (1, 0, −0.5) (one valley). Here k is in the reciprocal axes of the conventional cell. Valleys with a barrier of under 15 meV between them count as one.", "The undoped values hang on the gap, and the coefficient above all on the assumption that electrons and holes have the same relaxation time. At 600 K they hold only for a perfect crystal, since a real one's defects can outnumber so few carriers. At 300 K the gap is too wide for the sums to give them.", "The highest power factor is sought among the dopings of 10¹⁷ to 10²¹ per cm³ that give the coefficient the carriers' own sign, and leave the Fermi level within 0.5 eV of the gap. At 300, 600 and 900 K it is still rising at one of those limits. At 300, 600 and 900 K its coefficient is under 100 μV/K in size, so the carriers' own conduction of heat would leave a poor thermoelectric."]}, "run_times": {"this_property": ["r²SCAN single point, 2 runs (8 atoms): 12 s (60 k-points) and 22 s (192 k-points) on 4 vCPUs (AMD EPYC).", "r²SCAN single point with band energies (8 atoms, 5×5×5 k-mesh, bands at 203 k-points): 17 s on 16 vCPUs (AMD EPYC).", "r²SCAN single point with band energies (8 atoms, 5×5×5 k-mesh, bands at 32 k-points): 20 s on 4 vCPUs (AMD EPYC).", "r²SCAN+SOC single point with band energies, 4 runs (8 atoms, 90 k-points): from 10 s (bands at 5 k-points) to 49 s (bands at 96 k-points) on 16 vCPUs, summing to 2.1 min.", "BoltzTraP2, band interpolation and Boltzmann transport (8 atoms, 6 bands, 214 irreducible k-points): 13 s on 4 vCPUs (Intel Xeon).", "BoltzTraP2, band interpolation and search for valleys (8 atoms, 6 bands, 214 irreducible k-points): 11 s on 4 vCPUs (Intel Xeon).", "Together these used 44 vCPU-minutes."]}}